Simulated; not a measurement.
{"formula": "CoTiF6", "space_group": "R-3", "property": "a calculation that gave no result", "of": {"calculation": "a core-hole calculation", "settings": {"element": "Co", "functional": "r2scan+u"}}, "method": {"name": "a core-hole calculation in r²SCAN+U, for the crystal as relaxed in r²SCAN+U (U = 2.3 eV on Co and 1.4 eV on Ti)", "program": "dft"}, "notes": ["The remaining notes are on the crystal's structure and ground state.", "In our tests on five chlorides and bromides, the gap in r²SCAN with a U was up to 1.5 eV too narrow. We have tested no fluoride, whose gap may be several eV too narrow.", "r²SCAN+U can choose the wrong magnetic order, or give one to a crystal that really has none."], "structure": {"cell": {"a": 5.193, "c": 13.442}, "sites": [["Co", "3a", 0, 0, 0], ["Ti", "3b", 0, 0, 0.5], ["F", "18f", 0.0161, 0.4011, 0.2472]], "relaxed_in": "r²SCAN+U (U = 2.3 eV on Co and 1.4 eV on Ti)", "starting_structure": "a calculated one, made by putting other elements into a structure from the Materials Project or the Crystallography Open Database and relaxing it with the learned potential PET-OMat"}, "ground_state": {"method": "r²SCAN+U", "program": "dft", "energy_above_hull_meV_per_atom": 0, "magnetic_order": "antiferromagnetic"}, "notes_on_the_results": {"notes": ["The electrons did not reach self-consistency."]}, "run_times": {"this_calculation": ["r²SCAN+U single point (16 atoms, 36 k-points, spin-polarised): 18 s on 4 vCPUs (AMD EPYC).", "PBEsol+U DFPT permittivity and Born charges with their ground state (16 atoms, 60 k-points, further k-points of its own for the field's response, spin-polarised): 98 s on 16 vCPUs (AMD EPYC).", "pydefect, image-charge correction: 2 s on 4 vCPUs (AMD EPYC).", "r²SCAN+U ΔSCF core-level binding energy from a ground state and a core-hole run, with its SCF unconverged (64 atoms, 9 k-points, spin-polarised): 5.0 min on 16 vCPUs (AMD EPYC).", "Together these used 1.8 vCPU-hours."]}}